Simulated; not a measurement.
{"formula": "C12H18Cl2N2O2", "space_group": "P-1", "property": "Bader charges", "method": {"name": "r²SCAN+rVV10, with Bader's analysis of the density", "program": "our DFT code", "known_error": "In our tests on over 100 crystals, our DFT code's and VASP's mean charges of an element differed by 0.01 e in the median, and by about 0.3 e at most, in perchlorates, where our DFT code's match a calculation with all the electrons."}, "notes": ["Sites are numbered by element in the order of the structure's list, and are given only where an element's atoms differ by 0.05 e or more.", "A Bader charge is not an oxidation state: in a salt it's usually smaller, and in an alloy it also counts how the atoms share the space.", "Our own script averages the atoms' charges, and gives any maximum of the density on a bond between two like atoms of a non-metal or metalloid to those atoms.", "The remaining notes are on the crystal's structure and ground state.", "In a crystal of molecules, the gap in r²SCAN+rVV10 was typically 35 to 45% narrower than by G₀W₀ in our tests."], "values": {"mean_charges_e": {"C": 0.21, "H": 0.23, "O": -1.25, "N": -1.34, "Cl": -0.78}, "charges_of_unlike_sites_e": {"C1": 0.02, "C2": 0.02, "C3": 0.02, "C4": 0.02, "C5": 0.46, "C6": 0.02, "C7": 0.48, "C8": 0.02, "C9": 0.47, "C10": 0.45, "C11": 0.26, "C12": 0.29, "H1": 0.13, "H2": 0.16, "H3": 0.15, "H4": 0.18, "H5": 0.13, "H6": 0.15, "H7": 0.08, "H8": 0.09, "H9": 0.16, "H10": 0.09, "H11": 0.19, "H12": 0.59, "H13": 0.1, "H14": 0.61, "H15": 0.08, "H16": 0.59, "H17": 0.1, "H18": 0.62}, "mean_basin_volumes_Å3": {"C": 10.2, "H": 4.7, "O": 20.5, "N": 10.9, "Cl": 33.5}}, "structure": {"cell": {"a": 6.824, "b": 9.659, "c": 10.985, "alpha": 107.18, "beta": 98.19, "gamma": 93.63}, "sites": [["C", "2i", 0.0114, 0.2235, 0.2991], ["C", "2i", 0.0214, 0.0802, 0.3016], ["C", "2i", 0.0575, 0.1873, 0.8082], ["C", "2i", 0.0779, 0.0444, 0.808], ["C", "2i", 0.1074, 0.3378, 0.4023], ["C", "2i", 0.1334, 0.0599, 0.4109], ["C", "2i", 0.1388, 0.3024, 0.9153], ["C", "2i", 0.1927, 0.024, 0.9165], ["C", "2i", 0.2236, 0.1781, 0.5124], ["C", "2i", 0.2734, 0.1428, 0.0206], ["C", "2i", 0.2952, 0.4381, 0.6206], ["C", "2i", 0.3105, 0.4031, 0.1354], ["H", "2i", 0.0271, 0.7868, 0.2719], ["H", "2i", 0.0718, 0.7506, 0.7817], ["H", "2i", 0.1089, 0.451, 0.4046], ["H", "2i", 0.1263, 0.4158, 0.922], ["H", "2i", 0.1538, 0.9526, 0.4197], ["H", "2i", 0.2205, 0.9168, 0.9227], ["H", "2i", 0.1791, 0.4458, 0.1726], ["H", "2i", 0.1957, 0.4536, 0.6919], ["H", "2i", 0.3091, 0.1685, 0.6001], ["H", "2i", 0.3128, 0.5355, 0.5908], ["H", "2i", 0.3625, 0.1351, 0.1079], ["H", "2i", 0.3788, 0.7923, 0.2884], ["H", "2i", 0.3947, 0.4867, 0.1097], ["H", "2i", 0.3913, 0.7849, 0.1466], ["H", "2i", 0.4028, 0.365, 0.2051], ["H", "2i", 0.4072, 0.8179, 0.6259], ["H", "2i", 0.4389, 0.4128, 0.66], ["H", "2i", 0.5022, 0.9662, 0.7245], ["O", "2i", 0.4541, 0.8351, 0.2366], ["O", "2i", 0.4779, 0.8621, 0.7139], ["N", "2i", 0.2093, 0.3145, 0.5071], ["N", "2i", 0.2425, 0.2788, 0.0192], ["Cl", "2i", 0.2471, 0.6694, 0.9531], ["Cl", "2i", 0.2521, 0.7025, 0.4244]], "relaxed_in": "r²SCAN+rVV10", "starting_structure": "a measured one from the Crystallography Open Database"}, "ground_state": {"method": "r²SCAN+rVV10", "program": "our DFT code", "energy_above_hull_meV_per_atom": 176, "magnetic_order": "none"}, "notes_on_the_results": {"notes": ["The remaining notes are on the crystal's structure and ground state.", "Its volume ends 5% smaller than in the measured structure from which it began. The calculation leaves out thermal and zero-point expansion."]}, "run_times": {"this_property": ["Our DFT code, r²SCAN+rVV10 single point with Bader charges (72 atoms, 60 k-points): 33 s on 16 vCPUs (Intel Xeon)."]}}